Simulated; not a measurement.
{"film": "amorphous In–Ga–Zn oxide (In:Ga:Zn = 2:3:1)", "defect": "one added H", "method": "Plane-wave PAW DFT in VASP 6.6.1, with the potentials In_d, Ga_d_GW, Zn, O and H, at 450 eV, in a periodic amorphous cell of about 72 metal atoms, made self-consistent at the one k-point (¼, ¼, ¼). Each run begins with a rough one in PBEsol, which in a charged cell gives a BRMIX warning, as it starts from neutral atoms. Every run is a single point at a structure that r²SCAN relaxed in our DFT code, in a cell that a learned potential had quenched. A defect's structure is a minimum from a search about one site. It needn't be the lowest there, nor its charge the stable one. The cell has one defect for about 100 O, and a uniform background cancels any charge. Its O are matched to the perfect film's by the least movement, which also names any vacant site, and a distance from the defect is from the nearest of that site and its H. r²SCAN and LAK are meta-GGAs, and HSE06 is a screened hybrid. A shift is a core electron's binding energy, as XPS sees it, less its element's mean in the perfect cell. An initial-state shift has no hole, and is that of the depth of r²SCAN's 1s level, for the metals too. A shift with the hole comes from the cost in total energy of taking an electron from one atom's O 1s, In 3d, Ga 2p or Zn 2p shell and out of the cell, while the valence electrons relax, without spin, and the atoms and the other core electrons are held. That cost less the 1s level's depth is set against its mean over eight O, or two atoms of that metal, drawn at random from the perfect cell, and the difference is added to the initial-state shift. A defect's cell is aligned with the perfect one on the levels of the half of the atoms that lie furthest from the defect. The atoms described are any hydroxyl's O, the nearest metal to any H on metal and, where electrons are trapped, the nearby metal or pair of metals whose spheres gain most s electrons in r²SCAN. Beside an H, those must also match the metals that hold the electrons in our DFT code. If that leaves no O or no metal, the most changed one is added, which is that within 4 Å whose 1s level the defect moves most, up or down. In, Ga and Zn count as bonded to O within 2.65, 2.35 and 2.5 Å, and to H within 2.45, 2.2 and 2.25, and H to O within 1.3.", "film's_making": "The film is modelled by 8 cubic, periodic and stoichiometric cells of 174 atoms, with no surface and no hydrogen of their own. A learned potential cooled each from a melt, at 10 K/ps from 1,900 to 700 K, at no pressure. r²SCAN relaxed the cells to zero pressure, though a cube keeps a shear stress of about 1 GPa, and aged them: it put a vacancy (neutral, and +2) or a proton at each O, or a hydride beside each metal atom, relaxed, undid that and relaxed again, and kept any form that was over 0.04 eV lower with no O–O or metal–metal bond. A wider search can still find lower ones. A sputtered or ALD film isn't made so, and its structure may differ.", "known_errors": "An initial-state shift can have the wrong sign beside a defect: in our first 450 or so defects, r²SCAN's hole added 0.4 to 1.0 eV at a hydroxyl, and took 0.3 to 1.0 eV from a metal with trapped electrons, 0.2 ± 0.1 from a hydride's metal and 0.1 ± 0.2 from an O beside a vacancy. Beside a charged defect that was alone, with no free carriers, the shifts would be roughly 0.2 eV higher for each positive charge and lower for each negative one, which can be 100% of them, and that isn't added. The few drawn atoms leave the zero of the shifts with a hole unsure by about 0.04 eV, or 8% of a shift of 0.5 eV. In five defects' cells, a cutoff of 600 eV or four k-points moved r²SCAN's shifts by at most 0.01 eV, or 2% of their mean size. Between gases, such shifts were within about 5% of those of PySCF with all electrons, though each metal had only two or three gases. No larger cell was tried, and no second code has repeated a film.", "lab_check": "Against hydroxyls' measured O 1s shifts in eight crystalline hydroxides and oxyhydroxides, r²SCAN's were 14% (0.16 eV) off on average, mostly too small, which passes our bar of 25%. LAK's and HSE06's were 12% off. In amorphous InGaZnO₄, ZnGa₂O₄ and ZnAl₂O₄, seven separations of O 1s from a metal's line, less the same in that metal's own oxide, were 92% (0.23 eV) off in r²SCAN, which misses that bar, though the sources themselves scatter by 0.1 to 0.3 eV. The shifts of metal–metal bonds in GaSe and InSe had the right sign and were 33% too small, but are too few for a test. No shift at a vacancy or a hydride was checked.", "series": "XPS shifts: added H atoms in amorphous In–Ga–Zn oxide (In:Ga:Zn = 2:3:1)", "cell": {"name": "cell 3, site 101", "atoms_with_no_defect": "In24 Ga36 Zn12 O102", "side_Å": 12.95, "film's_density_g/cm³": 5.81}, "charge": "+1", "hydrogen_is": "a hydroxyl", "atoms_within_4_Å_of_the_defect_or_described_below,_by_their_numbers_in_this_cell,_xyz_in_Å": "H 174: 0.00 0.00 0.00; O 143: -0.50 0.81 -0.20; O 101: -0.46 -1.88 0.54; O 81: 1.51 -0.68 -1.29; Zn 68: -2.33 0.19 0.16; Ga 52: 1.07 -2.33 -0.47; In 13: 0.05 2.31 1.23; O 162: 2.07 1.60 0.69; In 15: 0.45 0.82 -2.57; Ga 48: 2.77 0.53 -0.62; Ga 32: -0.48 -1.88 2.39; O 78: -1.38 -2.14 -2.15; O 90: 0.59 -0.68 3.24; O 134: -2.74 1.68 1.33; Zn 66: -2.06 -2.96 -0.47; O 141: -3.34 -0.04 -1.47; O 88: 0.16 2.83 -2.32; O 108: -3.32 -1.61 0.66; O 106: 2.67 1.80 -2.05; Ga 40: -2.43 -0.78 -2.89; O 72: -1.19 0.29 -3.69; O 164: 2.27 -3.10 0.74; O 76: 0.37 2.21 3.29", "atoms": [{"line": "O 1s of atom 143", "is": "a hydroxyl's O", "neighbours_(and_how_many_O_each_metal_has)": "Zn at 1.97 Å (4 O), In at 2.14 Å (5 O), In at 2.55 Å (6 O); H at 0.974 Å", "from_the_defect_Å": 0.97, "in_the_perfect_film": "Zn at 1.89 Å (4 O), In at 2.04 Å (4 O), In at 2.20 Å (6 O)", "moved_from_there_Å": 0.23, "initial-state_shift_in_r²SCAN_eV": 1.06, "of_which_the_change_from_the_perfect_film_eV": 1.62, "shift_with_the_hole_eV": {"r²SCAN": 1.5, "LAK": 1.63, "HSE06": 1.54}}, {"line": "In 3d of atom 15", "is": "the most changed metal within 4 Å", "neighbours": "O at 2.05, 2.06, 2.14, 2.24, 2.48 and 2.55 Å; nearest metal Ga at 3.05 Å", "from_the_defect_Å": 2.73, "in_the_perfect_film": "O at 2.08, 2.08, 2.20, 2.24, 2.27 and 2.55 Å; nearest metal Ga at 3.03 Å", "moved_from_there_Å": 0.19, "initial-state_shift_in_r²SCAN_eV": 0.21, "of_which_the_change_from_the_perfect_film_eV": 0.37, "shift_with_the_hole_eV": {"r²SCAN": 0.22, "LAK": 0.21, "HSE06": 0.23}}], "other_atoms_within_4_Å": {"columns": "the atom (and its neighbours), its distance from the defect in Å, its initial-state shift in r²SCAN, and the change in that from the perfect film, in eV", "rows": ["O 101 (Ga2Zn) 2.01 0.32 0.13", "O 81 (InGa2) 2.10 0.47 0.27", "Zn 68 (4 O) 2.35 0.26 0.36", "Ga 52 (4 O) 2.61 0.39 0.16", "In 13 (5 O, was 4 O) 2.62 0.70 0.35", "O 162 (In2Ga) 2.71 -0.07 0.14", "Ga 48 (4 O) 2.89 0.06 0.13", "Ga 32 (4 O) 3.08 0.08 0.04", "O 78 (Ga2Zn) 3.33 -0.03 0.11", "O 90 (InGa2) 3.36 0.06 0.00", "O 134 (In2Zn) 3.47 -0.04 0.25", "Zn 66 (5 O) 3.64 0.18 0.13", "O 141 (Ga2Zn) 3.65 -0.03 0.14", "O 88 (InGa2) 3.66 -0.26 0.28", "O 108 (Ga2Zn2) 3.75 0.56 0.30", "O 106 (InGa3) 3.82 0.53 0.09", "Ga 40 (4 O) 3.86 -0.48 0.10", "O 72 (InGaZn) 3.89 -0.38 0.17", "O 164 (InGa2) 3.91 0.45 0.06", "O 76 (InGaZn) 3.98 -0.14 0.02"]}, "initial-state_shifts_in_r²SCAN_of_the_cell's_101_O_other_than_a_hydroxyl's": {"mean_change_from_the_perfect_film_of_the_13_within_4_Å_eV": 0.15, "greatest_eV": {"here": 0.88, "at_the_same_sites_in_the_perfect_film": 0.82}, "number_over_+0.8_eV": {"here": 6, "at_the_same_sites_in_the_perfect_film": 3}}, "rough_addition_to_the_shifts_beside_the_defect_if_it_were_alone,_with_no_background_or_free_carriers,_as_a_point_charge_in_the_film's_calculated_static_permittivity_eV": 0.2, "mean_seconds_for_one_hole_on_16_vCPUs,_with_the_last_two_starting_from_r²SCAN's_orbitals": {"the start in PBEsol": 216, "r²SCAN": 357, "LAK": 408, "HSE06": 2461}, "run_times": ["r²SCAN ground state, with core levels and field gradients, in VASP, 2 runs (174 to 175 atoms): 538 to 784 s each on 16 vCPUs (AMD EPYC, Intel Xeon).", "single points with a core hole in r²SCAN, then LAK, then HSE06, in VASP, 2 runs (175 atoms): 2,862 to 4,025 s each on 16 vCPUs (AMD EPYC).", "LAK ground state, with core levels and field gradients, in VASP (175 atoms): 811 s on 16 vCPUs (Intel Xeon).", "HSE06 ground state, with core levels and field gradients, in VASP (175 atoms): 3,516 s on 16 vCPUs (Intel Xeon)."]}